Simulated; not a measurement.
{"formula": "NaSmP2S6", "space_group": "P2_1/c", "property": "relaxed structure and ground state", "method": {"name": "PBE+D3", "program": "our DFT code", "in_general": "The crystal is relaxed with density functional theory in our DFT code, a plane-wave PAW code, using PBE+D3, with spin. That is PBE, a GGA functional, with the D3(BJ) correction for dispersion forces. DFT starts from a learned potential's guess (PET-MAD or PET-OMat) where that lies near the starting structure, and from the starting structure too where the guess goes far. A few collinear magnetic orders are tried wherever a moment survives, and the relaxation keeps the starting symmetry unless such an order lowers it. All this is at 0 K, for perfectly ordered crystals, without zero-point energy, spin–orbit coupling or a Hubbard U.", "caveats": ["Sm's empty 4f level may really lie below the conduction band, and narrow the gap.", "Holding 4f in the core can leave false steps in formation energy against La and Lu, which keep it in the valence. We haven't measured them in PBE+D3. A frozen 4f shell overstates the lanthanides' contraction. In our r²SCAN tests against measured cells, insulators' volumes were typically 2% too large with Pr or Nd and 1 to 2% too small with Dy to Tm, against 0.5% too large with Y, La or Lu.", "Our PAW files hold the 4f electrons of Sm in the core, as those of a trivalent ion, so its 4f moments and levels are left out unless a method treats that shell by name."]}, "notes": ["Sm is calculated as trivalent, with its 4f electrons held in the core, so their moment and levels are left out. Its PAW file is pslibrary's, regenerated by Quantum ESPRESSO 7.5's atomic code with an added f projector that was set by agreement with VASP."], "structure": {"cell": {"a": 11.44, "b": 7.263, "c": 10.956, "beta": 111.52}, "sites": [["Na", "4e", 0.1429, 0.1103, 0.3797], ["Sm", "4e", 0.3444, 0.6108, 0.589], ["P", "4e", 0.1883, 0.6155, 0.2458], ["P", "4e", 0.3225, 0.1052, 0.749], ["S", "4e", 0.082, 0.5044, 0.337], ["S", "4e", 0.1137, 0.699, 0.0569], ["S", "4e", 0.2113, 0.2009, 0.1302], ["S", "4e", 0.3046, 0.6812, 0.8519], ["S", "4e", 0.407, 0.1915, 0.9388], ["S", "4e", 0.45, 0.5203, 0.1844]], "relaxed_in": "PBE+D3", "starting_structure": "a measured one from the Crystallography Open Database", "before_relaxation": {"space_group": "P2_1/c", "cell": {"a": 11.579, "b": 7.299, "c": 11.072, "beta": 111.3}, "sites": [["Na", "4e", 0.1397, 0.109, 0.3791], ["Sm", "4e", 0.3461, 0.6099, 0.5906], ["P", "4e", 0.1927, 0.6145, 0.2493], ["P", "4e", 0.3232, 0.1036, 0.7495], ["S", "4e", 0.0879, 0.5068, 0.3385], ["S", "4e", 0.1191, 0.7004, 0.0651], ["S", "4e", 0.216, 0.2029, 0.1333], ["S", "4e", 0.307, 0.6853, 0.8547], ["S", "4e", 0.407, 0.1877, 0.9356], ["S", "4e", 0.4491, 0.5197, 0.1857]]}}, "values": {"volume_Å3_per_atom": 21.17, "density_g_per_cm3": 3.35, "formation_energy_eV_per_atom": -0.992, "band_gap_eV": 2.74, "least_direct_gap_eV": 2.8, "magnetic_order_without_4f_moments": "none"}, "measured": ["Measured at an unlisted temperature: a = 11.579 Å, b = 7.299 Å, c = 11.072 Å and β = 111.30° (Goh et al., Journal of Solid State Chemistry 160, 195, 2001; COD 1526110). The relaxed volume is 2.9% smaller. In the measured cell, the relaxed fractional coordinates put every atom within 0.09 Å of its measured place."], "notes_on_the_results": {"notes": ["Relaxed NaSmP₂S₆: space group P2_1/c, 40 atoms in the primitive cell, 21.17 Å³ per atom, 3.35 g/cm³", "Neighbours: Na has 8 S at 2.89 to 3.32 Å [1 more S at 3.97 Å]. Sm has 9 S at 2.86 to 3.34 Å. P1 and P2 have 3 S at 2.00 to 2.05 Å and 1 P at 2.21 Å. S1 has 1 P at 2.00 Å, 2 Na at 2.89 and 2.94 Å and 1 Sm at 3.34 Å. S2 and S3 have 1 P at 2.02 Å, 1 Sm at 2.86 to 2.88 Å and 2 Na at 2.91 to 3.32 Å. S4 and S5 have 1 P at 2.04 Å, 2 Sm at 2.89 to 3.12 Å and 1 Na at 2.90 to 3.19 Å. S6 has 1 P at 2.05 Å and 2 Sm at 2.88 and 2.97 Å. The shortest Sm–P distance is 3.51 Å and Na–P 3.52 Å.", "Formation energy: −0.992 eV per atom, from bcc Na (space group Im-3m), rhombohedral Sm (space group R-3m), black P (space group Cmce; measured enthalpies usually start from red P or else from white P, which lies higher) and orthorhombic S₈ (space group Fddd).", "Holding 4f in the core can leave false steps in formation energy against La and Lu, which keep it in the valence. We haven't measured them in PBE+D3. A frozen 4f shell overstates the lanthanides' contraction. In our r²SCAN tests against measured cells, insulators' volumes were typically 2% too large with Pr or Nd and 1 to 2% too small with Dy to Tm, against 0.5% too large with Y, La or Lu. Sm's empty 4f level may really lie below the conduction band, and narrow the gap.", "Magnetism: no moments survive from a start with parallel spins. Sm's 4f moment is left out, since its 4f electrons are held in the core.", "Band gap (PBE+D3): 2.74 eV, indirect, from a point near k = (0.35, 0.29, −0.41) to Γ. The least direct gap is 2.80 eV, at Γ. Here k is in the reciprocal axes of the conventional cell."]}, "run_times": {"this_calculation": ["The learned potential PET-OMat, first guess at the structure, which DFT may not use (40 atoms): 16 s on 4 vCPUs (AMD EPYC).", "Our DFT code, PBE+D3 single point, 2 runs (40 atoms): 22 s (12 k-points, spin-polarised) and 39 s (48 k-points) on 16 vCPUs (Intel Xeon).", "Our DFT code, PBE+D3 relaxation (40 atoms, 12 k-points, 8 steps): 2.7 min on 16 vCPUs (Intel Xeon).", "Our DFT code, PBE+D3 single point with band energies, 3 runs (40 atoms, 18 k-points): from 27 s (bands at 15 k-points) to 46 s (bands at 60 k-points) on 16 vCPUs (Intel Xeon), summing to 1.8 min.", "s-dftd3, D3 dispersion energies at several volumes (40 atoms): 1 s on 4 vCPUs (AMD EPYC).", "Together these used 89 vCPU-minutes."]}}